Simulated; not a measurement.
{"material": "amorphous SiO₂/largely crystalline HfO₂ with an oxide layer of 75% Al and 25% Ce", "family": "dipole layers between amorphous silica and largely crystalline hafnia", "design": {"dopant": "Al", "codopant": "Ce", "share": 25}, "added_cations_1e14_per_cm2": {"Al": 5.44, "Ce": 1.81}, "method": "Learned potentials made this structure. NEP89 quenched the two films, and PET-MAD relaxed them, and then, with every mass set to 25 u, melted the middle of the stack at 5000 K, held it at 3200 K for 4.5 ps, cooled it to 1400 K in 9 ps and then to 100 K, and relaxed it. r²SCAN at 500 eV (PAW, Γ point, dipole correction) then relaxed it for up to 12 steps, towards 0.12 eV/Å. Atoms tagged 0 stayed where the potentials put them, and those tagged 2 moved as one body. The undoped stacks' and crystalline oxides' values were calculated beforehand in the DFT code, with the same PAW files. A threshold shift is the vacuum step of a blank, which is the same stack with a layer of HfO₂, less this stack's.", "check_against_measurements": "This method missed its check: for six elements, differences between mean shifts were 0.32 V off, where 0.25 was allowed and predicting no change gives 0.44. That supports a large change's direction, and not its size. The other quantities are unchecked. Measured with Al alone, in other stacks: +40 mV for each 10¹⁴/cm² (Suarez-Segovia et al., IEEE Electron Device Letters), and +0.12 V for 0.56 nm of its oxide (Zheng et al., IEEE Transactions on Electron Devices, 2022). No measured shift was compared for Ce.", "limits": "There is no silicon channel, gate metal or fixed charge, and the layer was put at the interface by hand. The potentials have no explicit long-range electrostatics. PET-MAD's energies favour large dipoles more than r²SCAN's do, so it probably exaggerates differences between layers. The slab's free faces can set its gap. The melt's height is fixed by an assumed volume for each oxide, which the added thickness mostly repeats.", "note": "This is one small glass. Its step scatters from glass to glass by 0.6 to 1.2 V, depending on the layer, so only the mean of many is a prediction. A state's shares are as the DFT code divides it among the atoms, and another division would give other shares.", "zero_of_the_shifts": "The blank only adds HfO₂ to HfO₂, which should shift nothing, yet its vacuum step lies 0.26 ± 0.05 V from that of the stack with no layer, for an unknown cause. So the zero of these shifts is unsure by about that much, and those from the blank were mostly more negative than the measured ones. This layer's mean shift is negative from the blank and positive from the stack with no layer, so the calculation doesn't show which way it moves a threshold.", "threshold_shift_of_all_cells_V": {"mean": -0.021, "standard_error": 0.073, "cells": 122, "mean_from_the_stack_with_no_layer": 0.248}, "r2SCAN": {"vacuum_step_hafnia_less_silica_eV": -1.043, "slab_gap_eV": 1.469, "highest_filled_state_shares": {"O": 0.95, "Si": 0.0, "Hf": 0.05, "Al": 0.01, "Ce": 0.0}, "lowest_empty_state_shares": {"O": 0.05, "Si": 0.0, "Hf": 0.0, "Al": 0.0, "Ce": 0.95}, "threshold_shift_V": 0.495, "largest_force_left_eV_per_angstrom": 0.234, "dopants": {"Al": {"effective_coordination_number": 3.8, "oxygen_bond_angstrom": 1.759, "share_of_its_oxygens_on_Si": 0.48, "share_of_its_oxygens_on_Hf": 0.52}, "Ce": {"effective_coordination_number": 5.2, "oxygen_bond_angstrom": 2.231, "share_of_its_oxygens_on_Si": 0.27, "share_of_its_oxygens_on_Hf": 0.73}}, "Si_O_Si_bridges": 42, "oxygens_on_one_Si": 12, "O_O_bonds": 0}, "structure_from_the_learned_potentials": {"cell_angstrom": [10.5, 10.5, 29.0], "elements": "O O Si Si O O O O O Si O O O Si Si Si O O Si O Si O O Si O Si O Si O O O O O O O Si Si O Si O Si Si Si O O O Si Si O Si O O O O Si O O Si O O O O O O Si O O O O O Si O Hf O O O O Hf Hf Hf O O O O O Hf O Hf O Hf O O O O Hf Hf O O Hf O O O Hf Hf Hf O O O O Hf O O Hf O O Hf Hf O O O O O O O O Hf O Hf O O O O Hf O O O Hf Hf O Hf O O Hf O O Al O O O O Al Al O Al O O Ce O O O O Ce O Al Al", "tags": "010111000101001111101011001110110110000000100001010000011011101101010011221212221111212121112222121211121222112221121122122111121112122122211212111111111111111111111", "positions_angstrom": [[4.548, 9.423, 6.392], [9.886, 3.421, 9.454], [1.286, 8.733, 9.001], [0.377, 2.224, 9.98], [3.035, 1.84, 12.848], [3.756, 0.613, 10.735], [8.358, 1.677, 8.562], [8.595, 7.397, 7.856], [8.01, 4.345, 7.667], [4.797, 6.898, 10.264], [7.079, 8.586, 5.902], [10.184, 1.219, 11.038], [4.397, 6.359, 8.779], [4.321, 5.8, 7.282], [2.484, 8.5, 11.6], [3.816, 0.454, 12.396], [8.772, 8.356, 10.296], [7.126, 4.269, 10.906], [8.436, 5.117, 11.243], [0.946, 1.65, 8.544], [9.384, 7.226, 9.255], [2.76, 8.645, 8.314], [5.99, 1.404, 9.811], [2.131, 5.822, 13.173], [8.089, 6.135, 5.676], [7.242, 4.876, 6.323], [6.264, 7.638, 10.211], [4.427, 1.798, 9.865], [2.905, 9.623, 12.716], [6.336, 0.711, 5.42], [3.779, 8.045, 10.769], [4.803, 5.758, 11.353], [6.229, 2.314, 7.46], [4.222, 6.712, 16.766], [2.619, 4.509, 12.381], [0.662, 1.818, 6.933], [0.393, 9.435, 6.326], [3.767, 2.085, 8.394], [6.037, 2.273, 5.862], [2.039, 2.406, 6.358], [8.977, 3.139, 8.131], [6.831, 1.205, 8.46], [9.764, 1.055, 12.651], [0.237, 0.528, 6.027], [6.647, 10.227, 7.839], [4.456, 2.57, 5.721], [3.451, 2.866, 6.977], [7.505, 7.898, 11.191], [1.895, 8.942, 5.884], [2.814, 3.055, 11.798], [9.952, 2.892, 6.848], [6.951, 3.549, 5.35], [3.434, 4.455, 7.259], [9.718, 8.455, 5.733], [8.378, 7.651, 6.268], [4.324, 3.111, 10.957], [1.721, 2.819, 10.666], [3.227, 8.516, 6.74], [8.159, 0.919, 12.821], [9.559, 4.425, 12.085], [10.458, 10.204, 13.324], [3.613, 6.975, 6.412], [7.038, 3.717, 16.218], [1.836, 7.184, 12.325], [6.135, 9.835, 6.342], [8.968, 5.824, 9.889], [0.512, 7.299, 9.178], [7.932, 6.562, 12.114], [0.296, 9.447, 7.939], [5.799, 5.492, 6.716], [3.101, 6.082, 15.788], [1.48, 9.221, 10.53], [1.418, 0.188, 22.12], [5.253, 8.942, 21.641], [6.346, 8.653, 17.608], [0.049, 0.192, 23.593], [1.2, 7.26, 19.993], [9.255, 1.937, 23.22], [1.417, 7.188, 22.119], [9.255, 8.936, 23.223], [1.957, 0.209, 16.2], [2.686, 4.587, 16.257], [3.911, 7.213, 19.55], [10.213, 3.56, 15.648], [5.298, 7.191, 23.599], [7.938, 7.588, 14.201], [8.11, 0.187, 23.648], [5.204, 5.622, 19.604], [2.53, 1.938, 21.836], [10.152, 5.553, 19.551], [6.301, 1.179, 17.712], [8.846, 2.251, 17.905], [0.05, 7.191, 23.593], [8.109, 3.688, 23.647], [4.002, 8.936, 23.224], [6.666, 7.188, 22.125], [6.0, 4.239, 13.499], [0.002, 5.444, 21.636], [2.366, 0.252, 18.273], [7.778, 1.938, 21.837], [9.142, 7.221, 19.55], [8.811, 10.062, 18.685], [7.589, 3.904, 18.058], [1.417, 3.688, 22.119], [5.142, 8.934, 19.472], [8.109, 7.187, 23.65], [5.298, 0.19, 23.598], [7.778, 5.439, 21.836], [1.839, 7.121, 16.13], [5.236, 1.638, 19.386], [7.78, 8.937, 21.837], [5.298, 3.69, 23.599], [4.002, 5.437, 23.225], [6.337, 7.307, 20.105], [1.129, 3.581, 19.892], [4.003, 1.937, 23.226], [7.615, 10.329, 17.138], [3.625, 4.581, 19.107], [0.003, 8.942, 21.636], [5.252, 5.443, 21.642], [9.584, 7.794, 15.232], [0.049, 3.689, 23.591], [2.857, 3.689, 23.647], [8.646, 5.286, 14.457], [0.856, 2.066, 17.783], [10.193, 2.176, 19.535], [6.217, 3.584, 19.709], [6.667, 0.187, 22.126], [6.392, 0.085, 20.044], [9.033, 3.836, 19.843], [9.054, 5.271, 17.711], [2.858, 0.188, 23.648], [2.347, 7.438, 18.259], [0.002, 1.943, 21.634], [2.531, 8.938, 21.833], [0.953, 0.313, 19.879], [9.254, 5.438, 23.221], [6.666, 3.688, 22.125], [5.251, 1.943, 21.641], [2.323, 3.696, 18.044], [3.501, 2.019, 18.183], [2.856, 7.188, 23.646], [10.143, 8.892, 19.553], [2.53, 5.438, 21.835], [3.51, 9.092, 17.976], [9.978, 4.013, 13.731], [0.799, 5.332, 13.963], [10.34, 2.322, 13.455], [3.88, 0.151, 19.773], [6.376, 5.681, 17.982], [5.665, 4.345, 11.831], [6.922, 10.369, 13.384], [5.279, 0.337, 13.018], [6.956, 4.723, 14.826], [3.345, 6.173, 14.202], [0.92, 8.928, 17.973], [10.36, 5.724, 16.085], [6.619, 6.578, 15.316], [1.104, 5.549, 18.091], [7.232, 8.806, 12.51], [9.422, 0.452, 16.072], [0.633, 9.586, 15.237], [7.283, 9.472, 14.952], [9.989, 2.062, 16.542], [5.971, 7.033, 16.912]]}, "structure_after_r2SCAN": {"cell_angstrom": [10.5, 10.5, 29.0], "elements": "O O Si Si O O O O O Si O O O Si Si Si O O Si O Si O O Si O Si O Si O O O O O O O Si Si O Si O Si Si Si O O O Si Si O Si O O O O Si O O Si O O O O O O Si O O O O O Si O Hf O O O O Hf Hf Hf O O O O O Hf O Hf O Hf O O O O Hf Hf O O Hf O O O Hf Hf Hf O O O O Hf O O Hf O O Hf Hf O O O O O O O O Hf O Hf O O O O Hf O O O Hf Hf O Hf O O Hf O O Al O O O O Al Al O Al O O Ce O O O O Ce O Al Al", "tags": "010111000101001111101011001110110110000000100001010000011011101101010011221212221111212121112222121211121222112221121122122111121112122122211212111111111111111111111", "positions_angstrom": [[4.548, 9.423, 6.392], [9.873, 3.443, 9.449], [1.286, 8.733, 9.001], [0.355, 2.234, 9.942], [2.959, 1.917, 12.821], [3.674, 0.681, 10.697], [8.358, 1.677, 8.562], [8.595, 7.397, 7.856], [8.01, 4.345, 7.667], [4.743, 7.014, 10.223], [7.079, 8.586, 5.902], [10.132, 1.169, 10.906], [4.397, 6.359, 8.779], [4.321, 5.8, 7.282], [2.433, 8.584, 11.554], [3.726, 0.538, 12.352], [8.751, 8.41, 10.246], [6.946, 4.438, 10.75], [8.242, 5.219, 11.258], [0.946, 1.65, 8.544], [9.381, 7.238, 9.266], [2.76, 8.645, 8.314], [5.976, 1.418, 9.81], [1.994, 5.909, 13.042], [8.089, 6.135, 5.676], [7.242, 4.876, 6.323], [6.2, 7.768, 10.129], [4.417, 1.833, 9.856], [2.853, 9.691, 12.681], [6.336, 0.711, 5.42], [3.738, 8.177, 10.716], [4.689, 5.913, 11.344], [6.229, 2.314, 7.46], [3.75, 7.03, 16.712], [2.58, 4.582, 12.344], [0.662, 1.818, 6.933], [0.393, 9.435, 6.326], [3.767, 2.085, 8.394], [6.037, 2.273, 5.862], [2.039, 2.406, 6.358], [8.977, 3.139, 8.131], [6.831, 1.205, 8.46], [9.729, 1.05, 12.505], [0.237, 0.528, 6.027], [6.647, 10.227, 7.839], [4.456, 2.57, 5.721], [3.451, 2.866, 6.977], [7.438, 8.036, 11.111], [1.895, 8.942, 5.884], [2.758, 3.121, 11.766], [9.952, 2.892, 6.848], [6.951, 3.549, 5.35], [3.434, 4.455, 7.259], [9.718, 8.455, 5.733], [8.378, 7.651, 6.268], [4.262, 3.173, 10.91], [1.648, 2.881, 10.661], [3.227, 8.516, 6.74], [8.123, 1.114, 12.715], [9.123, 4.376, 12.246], [10.265, 10.155, 13.184], [3.613, 6.975, 6.412], [6.584, 4.046, 16.102], [1.726, 7.243, 12.154], [6.135, 9.835, 6.342], [9.012, 5.857, 9.982], [0.512, 7.299, 9.178], [7.758, 6.697, 12.048], [0.296, 9.447, 7.939], [5.799, 5.492, 6.716], [2.684, 6.411, 15.67], [1.433, 9.312, 10.492], [0.871, 0.615, 21.93], [4.706, 9.369, 21.451], [5.839, 9.026, 17.404], [-0.497, 0.619, 23.403], [0.69, 7.664, 19.799], [8.708, 2.365, 23.03], [0.871, 7.615, 21.929], [8.708, 9.364, 23.033], [1.551, 0.617, 16.072], [2.175, 4.934, 16.102], [3.414, 7.624, 19.405], [9.744, 3.731, 15.321], [4.751, 7.618, 23.409], [7.596, 7.816, 14.138], [7.563, 0.615, 23.458], [4.725, 6.042, 19.417], [1.983, 2.365, 21.646], [9.683, 5.966, 19.343], [5.771, 1.496, 17.509], [8.356, 2.606, 17.74], [-0.496, 7.618, 23.403], [7.563, 4.116, 23.457], [3.456, 9.364, 23.034], [6.12, 7.615, 21.935], [5.805, 4.39, 13.381], [-0.544, 5.871, 21.446], [1.897, 0.652, 18.122], [7.231, 2.366, 21.647], [8.649, 7.606, 19.303], [8.295, 10.37, 18.448], [7.133, 4.313, 17.923], [0.871, 4.115, 21.929], [4.648, 9.351, 19.285], [7.562, 7.614, 23.46], [4.752, 0.617, 23.408], [7.232, 5.866, 21.646], [1.436, 7.483, 15.896], [4.749, 2.046, 19.181], [7.234, 9.365, 21.647], [4.752, 4.117, 23.409], [3.455, 5.865, 23.035], [5.834, 7.734, 19.907], [0.626, 4.015, 19.708], [3.456, 2.364, 23.036], [7.099, 10.662, 16.915], [3.135, 5.013, 18.931], [-0.543, 9.37, 21.446], [4.705, 5.87, 21.452], [9.212, 8.083, 15.236], [-0.497, 4.117, 23.401], [2.311, 4.116, 23.457], [8.193, 5.829, 14.5], [0.369, 2.476, 17.618], [9.697, 2.594, 19.362], [5.723, 3.989, 19.53], [6.12, 0.614, 21.936], [5.889, 0.498, 19.86], [8.537, 4.255, 19.658], [8.667, 5.59, 17.476], [2.311, 0.615, 23.458], [1.886, 7.81, 18.099], [-0.544, 2.37, 21.444], [1.984, 9.366, 21.643], [0.42, 0.72, 19.687], [8.707, 5.865, 23.031], [6.12, 4.116, 21.935], [4.705, 2.371, 21.451], [1.846, 4.082, 17.905], [3.017, 2.43, 18.024], [2.31, 7.615, 23.456], [9.645, 9.282, 19.35], [1.983, 5.866, 21.645], [3.025, 9.478, 17.811], [10.074, 3.873, 13.576], [0.613, 5.389, 13.737], [10.537, 2.254, 13.23], [3.382, 0.567, 19.597], [5.97, 6.089, 17.828], [5.515, 4.463, 11.719], [6.843, 10.59, 13.249], [5.203, 0.508, 12.915], [6.564, 5.064, 14.734], [3.109, 6.385, 14.124], [0.451, 9.309, 17.772], [9.96, 6.0, 15.83], [6.078, 6.922, 15.136], [0.648, 5.969, 17.884], [7.154, 9.013, 12.38], [9.009, 0.768, 15.902], [0.236, 9.861, 15.262], [6.98, 9.756, 14.848], [9.511, 2.369, 16.4], [5.502, 7.403, 16.737]]}, "run_times": ["melt and quench of 2 cells with the learned potential PET-MAD, 64 runs (165 atoms): 2,062 to 5,563 s each on 4 vCPUs (AMD EPYC, Intel Xeon).", "r²SCAN relaxation, 128 runs (165 atoms): 349 to 7,947 s each on 16 vCPUs (AMD EPYC, Intel Xeon).", "HSE06 single point, 4 runs (165 atoms): 695 to 924 s each on 16 vCPUs (AMD EPYC)."]}